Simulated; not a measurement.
{"formula": "KZnF3", "space_group": "Pm-3m", "property": "the electronic and static permittivities, Born charges and optical vibrations at Γ", "method": {"name": "the dielectric response, starting from the crystal as relaxed in r²SCAN", "program": "our DFT code", "run_in": "r²SCAN", "as_run": ["Our DFT code calculated the response to a field and the vibrations at Γ by perturbation theory in r²SCAN, for the relaxed crystal."], "by_quantity": ["birefringence: r²SCAN, of the electrons alone, at long wavelengths; in size", "refractive index: r²SCAN, of the electrons alone, at long wavelengths"], "in_general": "Perturbation theory gives the electronic permittivity and, except in most magnets, the Born charges. Where it can't take the ground state's functional, another stands in. Harmonic vibrations give the ions' part. Against measurements, r²SCAN's electronic permittivity was typically 5% off (HSE06's 2%), at worst 31% high or 66% low, and the top frequency 3%. Across 120 crystals, r²SCAN's static permittivity was typically 4% off below 20, and 21% above. Our DFT code gives the electrons' response and force constants. A repeat uses VASP. Our own scripts take slopes where runs give only forces or Berry phases, impose symmetry and sum rules, find the modes, and apply Gonze and Lee's formulas."}, "notes": ["Our DFT code calculated the response to a field and the vibrations at Γ by perturbation theory in r²SCAN, for the relaxed crystal."], "structure": {"cell": {"a": 4.046}, "sites": [["K", "1a", 0, 0, 0], ["Zn", "1b", 0.5, 0.5, 0.5], ["F", "3c", 0, 0.5, 0.5]], "relaxed_in": "r²SCAN", "starting_structure": "a measured one from the Crystallography Open Database"}, "values": {"electronic_permittivity": 2.27, "static_permittivity": 8.4, "refractive_index": 1.507, "birefringence": 0, "lowest_optical_vibration_at_Γ_in_cm⁻¹": 132, "highest_vibration_at_Γ_without_the_longitudinal_shift_in_cm⁻¹": 425, "highest_vibration_at_Γ_with_the_longitudinal_shift_in_cm⁻¹": 498}, "notes_on_the_results": {"notes": ["Electronic permittivity ε∞, with the ions held: 2.27. Well below the gap and above the vibrations, the mean gives a refractive index of 1.507.", "Born charges in e, as means over directions: K +1.18, Zn +2.30, F −1.16 (principal values −1.69, −0.90 and −0.90).", "Static permittivity, with the ions free and the cell held: 8.36. Of the 6.09 that the ions add to the mean, 3.41 comes from the vibration at 190 cm⁻¹ (kinetic energy 62% F and 38% Zn), 2.12 from that at 132 cm⁻¹ (76% K, 12% Zn and 12% F) and 0.56 from that at 425 cm⁻¹ (91% F). The polar vibrations' mean frequency, weighted by what each adds and taken over inverse squares, is 167 cm⁻¹.", "Optical vibrations at Γ, without the longitudinal shift, in cm⁻¹: 132* (×3), 159 (×3), 190* (×3), 425* (×3). Those marked * are infrared-active. The lowest one's kinetic energy is 76% K, 12% Zn and 12% F, and the highest one's 91% F. With the field that a long polar wave brings, the highest frequency in any direction is 498 cm⁻¹, and that vibration's kinetic energy is 80% F and 18% Zn."]}, "run_times": {"this_calculation": ["Our DFT code, r²SCAN DFPT Γ-point phonons, permittivity and Born charges with their ground state (5 atoms, 128 k-points): 25 s on 4 vCPUs (Intel Xeon)."]}}